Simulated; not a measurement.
{"formula": "Bi10Mo3O24", "space_group": "C2", "property": "spin–orbit splittings at the band edges", "method": {"name": "r²SCAN with spin–orbit coupling", "program": "dft", "known_error": "In our tests on 11 semiconductors with no atom heavier than tellurium, r²SCAN's split-off energies were typically 5% under the measured ones (in Carrier and Wei, arXiv:cond-mat/0403409), while its gaps are usually too narrow, and its spin splittings have had only one test against measurement (Sakano et al., arXiv:1205.3005)."}, "notes": ["The bands, and so the gap, were made self-consistent with spin–orbit coupling, with no atom moved.", "Coordinates of k are in the reciprocal axes of the conventional cell.", "The remaining notes are on the crystal's structure and ground state.", "With spin–orbit coupling a gap in r²SCAN is usually too narrow, so it needn't be nearer the real one than the gap without."], "caution": "The crystal's structure or ground state is in some doubt; see the notes after the results.", "structure": {"cell": {"a": 23.734, "b": 5.658, "c": 8.729, "beta": 95.89}, "sites": [["Bi", "4c", 0.0367, 0.0003, 0.324], ["Bi", "4c", 0.0759, 0.5, 0.5907], ["Bi", "4c", 0.1483, 0.4789, 0.2475], ["Bi", "4c", 0.1929, 0.9182, 0.5458], ["Bi", "4c", 0.2397, 0.4764, 0.8126], ["Mo", "2a", 0, 0.5169, 0], ["Mo", "4c", 0.1265, 0.9575, 0.9251], ["O", "2b", 0, 0.2047, 0.5], ["O", "2b", 0, 0.7186, 0.5], ["O", "4c", 0.0102, 0.3472, 0.8353], ["O", "4c", 0.06, 0.6987, 0.0512], ["O", "4c", 0.0757, 0.892, 0.7666], ["O", "4c", 0.1029, 0.2669, 0.405], ["O", "4c", 0.1086, 0.1364, 0.0813], ["O", "4c", 0.1084, 0.7557, 0.4247], ["O", "4c", 0.171, 0.7153, 0.9892], ["O", "4c", 0.1757, 0.1386, 0.8372], ["O", "4c", 0.1757, 0.5725, 0.6438], ["O", "4c", 0.222, 0.7493, 0.3478], ["O", "4c", 0.2231, 0.2642, 0.313]], "relaxed_in": "r²SCAN", "starting_structure": "a calculated one from the Materials Project"}, "values": {"r²SCAN_gap_without_the_coupling_eV": 3.04, "r²SCAN_gap_with_the_coupling_eV": 2.91, "valence_top_at": "near k = (0.21, 0.38, −0.42)", "conduction_bottom_at": "near k = (0.5, 0, −0.33)", "valence_spin_splitting_meV": 11, "conduction_spin_splitting_meV": 86, "conduction_spin_splitting_coefficient_α_eV_Å": 0.35}, "ground_state": {"method": "r²SCAN", "program": "dft", "energy_above_hull_meV_per_atom": 0, "magnetic_order": "none"}, "notes_on_the_results": {"notes": ["Without the coupling, neither edge is a threefold level that lies clear of the other bands, so no split-off energy is given.", "Spins at the valence edge: the band's two branches lie 11 meV apart. The edge lies 0.167 Å⁻¹ from the zone-boundary point k = (0.5, 0.5, −0.5), where time reversal makes them meet, and 11 meV higher than the band there. Near that point they part by 2αk, with α of 0.12 eV Å roughly along [1 −3 1] and next to nothing across it. But the edge lies in a direction in which they part far less, so it has been moved by something else, and no linear coefficient describes it.", "Spins at the conduction edge: the band's two branches lie 86 meV apart. The edge lies 0.170 Å⁻¹ from the zone-boundary point k = (1, 0, −0.5), where time reversal makes them meet, and 29 meV lower than the band there. Near that point they part by 2αk, with a linear coefficient α of 0.35 eV Å roughly along [1 0 −1] and 0.19 across it. The spins keep mostly to one axis, roughly along [0 0 1]. Their component along it makes up 94% of their squared length, with each direction of k weighted by its splitting squared. By the same measure, Rashba's pattern makes up 30%. But the spin–orbit field that splits the branches keeps less to one axis than the spins do, since they follow it more fully along some axes than along others. The field's share, which is the largest α² over the sum of α² along α's three principal axes, is 63%, and counts as the overall share.", "The remaining notes are on the crystal's structure and ground state.", "The ground state's band edges weren't searched for again with spin–orbit coupling, so its gap with that may be too wide.", "Without spin–orbit coupling, a wide gap in r²SCAN of an oxide of Bi is typically within about 10% of the measured edge of absorption."]}, "run_times": {"this_property": ["r²SCAN+SOC single point with band energies (37 atoms, 25 k-points, with a search for the band edges over many further k-points): 3.4 min on 16 vCPUs (AMD EPYC)."]}}